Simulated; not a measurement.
{"material": "P6₃/mmc AlTi₄N₃(0001) on Pa-3 PdSb₂(111)", "family": "joints between two conductors", "design": {"substrate": "PdSb2", "film": "AlTi4N3", "fit": 1}, "method": "One abrupt interface between two stoichiometric slabs in vacuum, at 0 K, with the film strained to the substrate. Indices are on the axes of each space group's standard setting. Each crystal was relaxed beforehand in r²SCAN+rVV10 in VASP. The learned potential PET-MAD ranked its faces and endings, and with D3 chose the arrangement, and but for magnetic metals and some other magnets set the film's thinning and inner displacements and each slab's far face, which DFT holds as they are. r²SCAN+rVV10 in our DFT code (PAW, 480 eV, dipole correction) relaxed up to 6 Å on each side of the interface, and the same atoms of each slab alone, for up to three pairs of endings. The values are those of the pair with the highest work of separation less the cost of its two cuts, which is the potential's less what the bare slabs gain in DFT. That pair's bare substrate is then looked up in a table, made once beforehand, of the slabs that this library's calculations relaxed for the same cut of that face. The lowest in the same cell and on the same k-mesh is taken, unless one on another mesh, or in a smaller cell that tiles this one, is clearly lower. Any with more paired anions is passed over. The table's slab is run as it stands, in this cell and on this k-mesh, and here it's 0.46 J/m² lower than the search's own. So the work of separation, the substrate's bare levels and the contact potential are that slab's. The bare film is the search's own, and may not be its lowest.", "check_against_measurements": {"summary": "The works were compared with published values for 30 pairs. The 6 pairs of solid elements, whose values rest on estimated surface energies, were 0.27 J/m² off (root mean square), but the 24 of a metal on a carbide, nitride or boride, mostly measured as liquid drops and then raised by 28% (the median by which the solid metals' calculated surface energies exceed their liquids' measured surface tensions), were 1.3 J/m² too high on average, and their differences hardly beat predicting none (1.15 against 1.26 J/m²). The work functions of 41 faces, nearly all of elements, were 0.31 eV off, and 0.11 eV too low on average. Works between other compounds, and the distance, are unchecked. About a fifth of the library was added after this comparison: most of its magnets, ordered alloys and semimetals, every crystal of over 24 atoms, and those with Pr, Nd or a noble gas.", "properties": {"work of separation": {"bar": "missed, with an error in a change of 1.18 J/m², against a bar of 0.45 and 1.44 for predicting no change", "least_change_taken_as_resolved": "1.45 J/m²"}, "contact potential": {"bar": "missed, with an error in a change of 0.41 eV, against a bar of 0.30 and 0.82 for predicting no change", "least_change_taken_as_resolved": "0.45 eV"}}}, "warnings": ["Nothing tests how far the two crystals would react in time, or whether this interface could be grown. Other faces, endings or oxygen contents can give very different values."], "caution": "Some of these results are doubtful; see the notes after them.", "substrate": {"formula": "PdSb2", "space_group": "Pa-3", "lattice_lengths_A": [6.495, 6.495, 6.495], "face": "(111)", "cells_in_the_ending": 1, "outer_planes_before_relaxing": "Pd₄, Sb at 0.5 Å, Sb₃ at 1.4 Å, Sb₃ at 2.3 Å", "on_the_relaxed_bare_face": "each element's outermost atom lies at a depth of 0.0 Å for Sb and 1.1 Å for Pd", "bare_work_function_eV": 4.59}, "film": {"formula": "AlTi4N3", "space_group": "P6_3/mmc", "lattice_lengths_A": [2.978, 2.978, 23.392], "face": "(0001)", "cells_in_the_ending": 1, "outer_planes_before_relaxing": "Ti, N at 1.2 Å, Ti at 2.4 Å", "on_the_relaxed_bare_face": "each element's outermost atom lies at a depth of 0.0 Å for Ti, 1.1 Å for N and 9.2 Å for Al", "note": "The lattice lengths are the unstrained crystal's, and the bare levels the strained film's.", "bare_work_function_eV": 4.88}, "fit": "9 cells of AlTi₄N₃(0001) on 1 of PdSb₂(111), with [2-1-10] along [10-1], in 73.1 Å² and 120 atoms; the film is strained by +2.8% and +2.8% in the plane and −1.6% along its normal", "values": {"work_of_separation_J_per_m2": 3.24, "shortest_distance_across_A": 2.65, "contact_potential_eV": 0.3}, "standard_errors": {}, "definitions": {"work_of_separation_J_per_m2": "The energy to part the interface into two relaxed slabs, with the film still strained.", "shortest_distance_across_A": "The shortest distance between an atom of the substrate and one of the film.", "contact_potential_eV": "The film's work function less the substrate's, on the bare faces that join."}, "search": ["the learned potential PET-MAD, with D3's dispersion, relaxed 96 placings of 6 pairs of endings, and has a work of separation of 4.17 J/m² for this one, against its own bare slabs", "PdSb₂ ends, before relaxing and in one cell of its face, in Pd₄, Sb at 0.5 Å, Sb₃ at 1.4 Å, Sb₃ at 2.3 Å", "AlTi₄N₃ ends, before relaxing and in one cell of its face, in Ti, N at 1.2 Å, Ti at 2.4 Å"], "other_endings": ["with PdSb₂ ending in Sb, Pd₄ at 0.5 Å, Sb at 0.9 Å, Sb₃ at 1.9 Å, the search's own cells rank 0.24 J/m² behind in the same DFT, and that pair was taken no further", "with PdSb₂ ending in Sb₃, Sb₃ at 0.9 Å, Sb at 1.9 Å, Pd₄ at 2.3 Å, the search's own cells rank 0.73 J/m² behind in the same DFT, and that pair was taken no further"], "bonding": "shortest distance across 2.65 Å (Ti–Pd, the film's atom first); contacts within 1.17 times their covalent radii and 0.7 Å of both atoms' shortest: Ti–Pd 16.4 per nm² at 2.65–2.90 Å, Ti–Sb 19.2 per nm² at 2.74–3.15 Å", "structure": {"cell_A": [[9.185, 0.0, 0.0], [-4.593, 7.954, 0.0], [0.0, 0.0, 38.4]], "symbols": "Sb Sb Sb Sb Sb Sb Sb Sb Pd Pd Pd Pd Sb Sb Sb Sb Sb Sb Sb Sb Pd Pd Pd Pd Sb Sb Sb Sb Sb Sb Sb Sb Pd Pd Pd Pd Sb Sb Sb Sb Sb Sb Sb Sb Pd Pd Pd Pd Al Ti N Ti N Ti N Ti Al Ti N Ti N Ti N Ti Al Ti N Ti N Ti N Ti Al Ti N Ti N Ti N Ti Al Ti N Ti N Ti N Ti Al Ti N Ti N Ti N Ti Al Ti N Ti N Ti N Ti Al Ti N Ti N Ti N Ti Al Ti N Ti N Ti N Ti", "substrate_atoms": 48, "positions_from_the_learned_potential_A": [[4.59, 2.65, 6.51], [1.8, 2.67, 7.59], [5.96, 0.22, 7.59], [6.01, 5.05, 7.59], [8.04, 1.94, 8.61], [3.49, 5.99, 8.61], [2.26, 0.01, 8.61], [4.59, 2.65, 9.39], [-4.58, 7.95, 10.07], [4.6, 0.01, 9.94], [6.88, 3.97, 9.94], [2.31, 3.97, 9.93], [0.0, 5.3, 10.37], [-3.42, 5.94, 11.37], [1.16, 2.02, 11.37], [2.27, 7.94, 11.37], [3.42, 4.63, 12.3], [3.46, 0.65, 12.3], [6.89, 2.66, 12.3], [0.0, 5.3, 13.24], [4.59, 2.65, 13.7], [-0.0, 2.65, 13.7], [2.3, 6.63, 13.7], [-2.3, 6.63, 13.7], [4.59, 7.95, 14.15], [5.75, 0.67, 15.1], [5.73, 4.65, 15.1], [2.3, 2.64, 15.1], [-1.16, 7.28, 16.05], [-1.14, 3.31, 16.05], [2.3, 5.32, 16.05], [-4.49, 7.87, 17.03], [-0.04, 5.28, 17.36], [4.6, 5.26, 17.45], [2.39, 1.33, 17.45], [7.03, 1.27, 17.37], [4.73, 2.66, 17.75], [1.15, 3.35, 18.56], [1.08, 7.33, 18.46], [-1.52, 5.34, 20.27], [-0.75, 2.22, 20.31], [3.97, 5.39, 20.22], [1.59, 0.2, 20.31], [5.44, 2.36, 20.5], [2.61, 7.83, 20.56], [-0.32, 7.86, 20.62], [1.26, 5.33, 20.45], [2.8, 2.74, 20.51], [1.23, 1.74, 31.89], [1.23, 3.52, 29.69], [2.76, 2.63, 28.57], [1.23, 1.75, 27.39], [1.23, 3.51, 26.18], [2.75, 2.65, 24.95], [1.23, 1.76, 23.75], [1.22, 3.51, 22.61], [4.3, 1.74, 31.89], [4.29, 3.52, 29.69], [5.82, 2.63, 28.57], [4.29, 1.75, 27.39], [4.29, 3.52, 26.18], [5.83, 2.65, 24.96], [4.31, 1.77, 23.81], [4.29, 3.56, 22.71], [7.36, 1.74, 31.89], [-1.83, 3.52, 29.69], [-0.3, 2.63, 28.57], [7.35, 1.75, 27.39], [-1.82, 3.52, 26.17], [-0.3, 2.63, 24.93], [7.37, 1.75, 23.77], [-1.85, 3.52, 22.62], [-1.83, 7.05, 31.89], [2.76, 0.87, 29.69], [-0.3, 7.94, 28.57], [-1.83, 7.05, 27.39], [2.76, 0.87, 26.18], [-0.3, 7.93, 24.98], [-1.83, 7.05, 23.77], [2.79, 0.88, 22.74], [1.23, 7.05, 31.89], [5.82, 0.87, 29.69], [2.76, 7.94, 28.57], [1.23, 7.05, 27.39], [5.83, 0.87, 26.18], [2.78, 7.93, 24.96], [1.23, 7.04, 23.8], [5.84, 0.85, 22.77], [4.3, 7.05, 31.89], [-0.3, 0.87, 29.69], [-3.36, 7.94, 28.57], [4.29, 7.05, 27.39], [-0.29, 0.87, 26.18], [-3.36, 7.93, 24.94], [4.3, 7.04, 23.76], [-0.26, 0.84, 22.67], [-0.3, 4.4, 31.89], [-0.3, 6.17, 29.69], [1.23, 5.28, 28.57], [-0.3, 4.4, 27.39], [-0.3, 6.16, 26.18], [1.22, 5.27, 24.94], [-0.31, 4.38, 23.74], [-0.3, 6.15, 22.71], [2.76, 4.4, 31.89], [2.76, 6.17, 29.69], [4.29, 5.28, 28.57], [2.76, 4.4, 27.39], [2.76, 6.16, 26.18], [4.3, 5.29, 24.94], [2.74, 4.4, 23.75], [2.76, 6.18, 22.69], [5.83, 4.4, 31.89], [-3.36, 6.17, 29.69], [-1.83, 5.28, 28.57], [5.82, 4.4, 27.39], [-3.36, 6.16, 26.17], [-1.84, 5.28, 24.93], [5.83, 4.41, 23.75], [-3.35, 6.17, 22.6]], "relaxed_positions_A": [[4.59, 2.65, 6.51], [1.8, 2.67, 7.59], [5.96, 0.22, 7.59], [6.01, 5.05, 7.59], [8.04, 1.94, 8.61], [3.49, 5.99, 8.61], [2.26, 0.01, 8.61], [4.59, 2.65, 9.39], [-4.58, 7.95, 10.07], [4.6, 0.01, 9.94], [6.88, 3.97, 9.94], [2.31, 3.97, 9.93], [0.0, 5.3, 10.37], [-3.42, 5.94, 11.37], [1.16, 2.02, 11.37], [2.27, 7.94, 11.37], [3.42, 4.63, 12.3], [3.46, 0.65, 12.3], [6.89, 2.66, 12.3], [0.0, 5.3, 13.24], [4.59, 2.65, 13.7], [0.0, 2.65, 13.7], [2.3, 6.63, 13.7], [-2.3, 6.63, 13.7], [4.59, 7.95, 14.15], [5.75, 0.67, 15.1], [5.73, 4.65, 15.1], [2.3, 2.64, 15.1], [-1.16, 7.28, 16.05], [-1.14, 3.31, 16.05], [2.3, 5.32, 16.05], [-4.49, 7.88, 17.02], [-0.03, 5.27, 17.38], [4.61, 5.27, 17.48], [2.35, 1.32, 17.43], [7.04, 1.29, 17.36], [4.73, 2.66, 17.79], [1.12, 3.32, 18.61], [1.13, 7.31, 18.45], [-1.57, 5.31, 20.33], [-0.82, 2.18, 20.31], [3.98, 5.4, 20.27], [1.63, 0.17, 20.37], [5.34, 2.29, 20.55], [2.58, 7.8, 20.59], [-0.28, 7.78, 20.64], [1.24, 5.32, 20.48], [2.72, 2.82, 20.59], [1.25, 1.74, 31.95], [1.25, 3.51, 29.75], [2.78, 2.63, 28.63], [1.25, 1.75, 27.45], [1.24, 3.51, 26.23], [2.77, 2.64, 25.0], [1.24, 1.75, 23.78], [1.25, 3.53, 22.68], [4.31, 1.74, 31.95], [4.31, 3.51, 29.75], [5.84, 2.63, 28.63], [4.31, 1.75, 27.45], [4.31, 3.52, 26.24], [5.84, 2.64, 25.0], [4.33, 1.78, 23.84], [4.3, 3.55, 22.76], [7.38, 1.74, 31.95], [-1.81, 3.51, 29.75], [-0.28, 2.63, 28.63], [7.37, 1.75, 27.45], [-1.81, 3.52, 26.23], [-0.29, 2.63, 24.98], [7.37, 1.75, 23.79], [-1.84, 3.52, 22.63], [-1.81, 7.04, 31.95], [2.78, 0.86, 29.75], [-0.28, 7.93, 28.63], [-1.81, 7.05, 27.45], [2.77, 0.87, 26.24], [-0.29, 7.93, 25.02], [-1.83, 7.05, 23.79], [2.82, 0.9, 22.77], [1.25, 7.04, 31.95], [5.84, 0.86, 29.75], [2.78, 7.93, 28.63], [1.25, 7.05, 27.45], [5.85, 0.87, 26.24], [2.79, 7.93, 25.0], [1.24, 7.04, 23.83], [5.84, 0.83, 22.81], [4.31, 7.04, 31.95], [-0.28, 0.86, 29.75], [-3.34, 7.93, 28.63], [4.31, 7.05, 27.45], [-0.28, 0.87, 26.23], [-3.35, 7.93, 24.99], [4.31, 7.04, 23.78], [-0.27, 0.83, 22.69], [-0.28, 4.39, 31.95], [-0.28, 6.16, 29.75], [1.25, 5.28, 28.63], [-0.28, 4.4, 27.45], [-0.3, 6.16, 26.24], [1.24, 5.28, 25.0], [-0.31, 4.38, 23.78], [-0.28, 6.16, 22.76], [2.78, 4.39, 31.95], [2.78, 6.16, 29.75], [4.31, 5.28, 28.63], [2.78, 4.4, 27.45], [2.78, 6.16, 26.24], [4.3, 5.29, 24.99], [2.75, 4.41, 23.8], [2.75, 6.18, 22.73], [5.84, 4.39, 31.95], [-3.34, 6.16, 29.75], [-1.81, 5.28, 28.63], [5.84, 4.4, 27.45], [-3.35, 6.17, 26.22], [-1.84, 5.28, 24.98], [5.84, 4.41, 23.78], [-3.34, 6.18, 22.64]], "largest_force_eV_per_A": 0.051}, "notes_on_the_results": {"warnings": ["The joined cell has rearranged, moving an atom of Pd in PdSb₂ by 3.9 Å, and another search could end elsewhere.", "Alone, the slab of PdSb₂ has rearranged, moving an atom of Pd by 3.2 Å. Its bare levels are that slab's, and the work is measured against it.", "The method joins the film to the table's slab again only where under 0.5 J/m² of work is left, so this joined cell is the search's own, and may not be the lowest. A lower one would have a higher work, and could have another line-up and dipole.", "The comparison with measurements had each search's own bare slabs and joined cell, so it doesn't test a work that is found this way."]}, "run_times": ["structure search with the learned potential PET-MAD and D3 (120 atoms): 362 s on 16 vCPUs (AMD EPYC).", "r²SCAN+rVV10 relaxation of a slab in our DFT code, 7 runs (48 to 120 atoms): 49 to 269 s each on 16 vCPUs (AMD EPYC).", "r²SCAN+rVV10 single point of a slab in our DFT code, 7 runs (48 to 120 atoms): 49 to 234 s each on 16 vCPUs (AMD EPYC, Intel Xeon).", "r²SCAN+rVV10 single point of the table's slab in our DFT code (48 atoms): 80 s on 16 vCPUs (Intel Xeon)."]}